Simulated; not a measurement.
{"series": "A free film of polar orthorhombic (Pca2₁) HfO2 with (011) faces, 12 layers of cations thick, at its crystal's own lattice", "what_changes": "what cancels the polarisation's bound charge", "about": "These values are gathered from the members' own records, and the series may have further members that aren't given here. A pair of members is compared in the methods that have both. The methods disagree on it if two put it in opposite orders, each by more than any stated margin, and it's otherwise too close to tell if one is within that margin. Signs are counted likewise. A percentage is null where the mean size is within the margin. Agreement between methods doesn't show that they're right.", "quantities": [{"quantity": "the film's gap, in eV", "methods_and_checks": [{"for": ["nothing"], "about": "Single points, in VASP unless another code is named, on r²SCAN+rVV10 structures that the learned potential PET-MAD searched, at 0 K with static nuclei. One-shot HSE06 is HSE06's energy and levels on r²SCAN+rVV10's orbitals, without self-consistency. The crystals' ionisation energies in HSE06, one-shot or self-consistent, against 9 from photoemission on oxides and GaN: 7% off on average (our mark is 10%), and 3 are too large in size; the changes between them are 71% off (mark 50%), and 24 of 27 go the right way. This missed our marks. A search with twice the effort, from another seed, found a lower form, by over 0.02 J/m², in 0 of 40 bare films that keep their phase. The largest gain was 0.00 J/m², or 0% of their mean surface energy. The records give the forms so found, but a film with no such start may have missed as much. One-shot gaps are wider than self-consistent ones by 10% in TiO2, 32% in CeO2, and within 5% of them in our other compounds that had both."}, {"for": ["1 × (F⁻ added on the polarisation's positive face and O replaced by F on its negative one)"], "about": "Single points, in VASP unless another code is named, on r²SCAN+rVV10 structures that the learned potential PET-MAD searched, at 0 K with static nuclei. One-shot HSE06 is HSE06's energy and levels on r²SCAN+rVV10's orbitals, without self-consistency. The crystals' ionisation energies in HSE06, one-shot or self-consistent, against 9 from photoemission on oxides and GaN: 7% off on average (our mark is 10%), and 3 are too large in size; the changes between them are 71% off (mark 50%), and 24 of 27 go the right way. This missed our marks. A search with twice the effort, from another seed, found a lower form, by over 0.02 J/m², in 3 of 34 films with an ending or moved ions that keep their phase. The largest gain was 0.09 J/m², or 8% of their mean surface energy. The records give the forms so found, but a film with no such start may have missed as much. One-shot gaps are wider than self-consistent ones by 10% in TiO2, 32% in CeO2, and within 5% of them in our other compounds that had both."}, {"for": ["1 × (OH⁻ added on the polarisation's positive face and H⁺ added on its negative one)"], "about": "Single points, in VASP unless another code is named, on r²SCAN+rVV10 structures that the learned potential PET-MAD searched, at 0 K with static nuclei. One-shot HSE06 is HSE06's energy and levels on r²SCAN+rVV10's orbitals, without self-consistency. The crystals' ionisation energies in HSE06, one-shot or self-consistent, against 9 from photoemission on oxides and GaN: 7% off on average (our mark is 10%), and 3 are too large in size; the changes between them are 71% off (mark 50%), and 24 of 27 go the right way. This missed our marks. A search with twice the effort, from another seed, found a lower form, by over 0.02 J/m², in 3 of 34 films with an ending or moved ions that keep their phase. The largest gain was 0.09 J/m², or 8% of their mean surface energy. The records give the forms so found, but a film with no such start may have missed as much. With hydrogen on the faces, the levels depend on which of several nearly tied arrangements is lowest. In 33 of our first 94 watered films with several forms, those within 0.1 eV of each other differed by over 0.5 eV in the vacuum's step, and by up to 1.9 eV, or 30% of an ionisation energy. One-shot gaps are wider than self-consistent ones by 10% in TiO2, 32% in CeO2, and within 5% of them in our other compounds that had both."}], "members": [{"member": "nothing", "note": "A film that we count as having left this phase is 0.36 J/m² lower in r²SCAN+rVV10. Its faces have over 11 μC/cm² of uncancelled charge. Any faces with which it leaves its phase are passed over, so its faces needn't be those that it has at other thicknesses.", "r²SCAN+rVV10": 1.06, "one-shot HSE06": 2.08}, {"member": "1 × (F⁻ added on the polarisation's positive face and O replaced by F on its negative one)", "note": "The bare film that its change counts from is only metastable, 0.36 J/m² over one that has left the phase, in r²SCAN+rVV10.", "r²SCAN+rVV10": 4.06, "one-shot HSE06": 5.27}, {"member": "1 × (OH⁻ added on the polarisation's positive face and H⁺ added on its negative one)", "note": "The bare film that its change counts from is only metastable, 0.36 J/m² over one that has left the phase, in r²SCAN+rVV10.", "r²SCAN+rVV10": 3.91, "one-shot HSE06": 5.0}], "agreement": {"margin": 0.05, "one-shot HSE06 against r²SCAN+rVV10": {"on_each_member's_sign": {"agree": 3, "disagree": 0}, "on_each_pair's_order": {"agree": 3, "disagree": 0}, "mean_difference": 1.11, "mean_absolute_difference_as_percent_of_the_mean_size": 36.8, "mean_absolute_difference_in_changes_between_members_as_percent_of_their_mean_size": 6.3}}}, {"quantity": "the crystal's ionisation energy through the film's faces, as their mean, in eV", "methods_and_checks": [{"for": ["nothing"], "about": "Single points, in VASP unless another code is named, on r²SCAN+rVV10 structures that the learned potential PET-MAD searched, at 0 K with static nuclei. One-shot HSE06 is HSE06's energy and levels on r²SCAN+rVV10's orbitals, without self-consistency. The crystals' ionisation energies in HSE06, one-shot or self-consistent, against 9 from photoemission on oxides and GaN: 7% off on average (our mark is 10%), and 3 are too large in size; the changes between them are 71% off (mark 50%), and 24 of 27 go the right way. This missed our marks. A search with twice the effort, from another seed, found a lower form, by over 0.02 J/m², in 0 of 40 bare films that keep their phase. The largest gain was 0.00 J/m², or 0% of their mean surface energy. The records give the forms so found, but a film with no such start may have missed as much. One-shot gaps are wider than self-consistent ones by 10% in TiO2, 32% in CeO2, and within 5% of them in our other compounds that had both."}, {"for": ["1 × (F⁻ added on the polarisation's positive face and O replaced by F on its negative one)"], "about": "Single points, in VASP unless another code is named, on r²SCAN+rVV10 structures that the learned potential PET-MAD searched, at 0 K with static nuclei. One-shot HSE06 is HSE06's energy and levels on r²SCAN+rVV10's orbitals, without self-consistency. The crystals' ionisation energies in HSE06, one-shot or self-consistent, against 9 from photoemission on oxides and GaN: 7% off on average (our mark is 10%), and 3 are too large in size; the changes between them are 71% off (mark 50%), and 24 of 27 go the right way. This missed our marks. A search with twice the effort, from another seed, found a lower form, by over 0.02 J/m², in 3 of 34 films with an ending or moved ions that keep their phase. The largest gain was 0.09 J/m², or 8% of their mean surface energy. The records give the forms so found, but a film with no such start may have missed as much. One-shot gaps are wider than self-consistent ones by 10% in TiO2, 32% in CeO2, and within 5% of them in our other compounds that had both."}, {"for": ["1 × (OH⁻ added on the polarisation's positive face and H⁺ added on its negative one)"], "about": "Single points, in VASP unless another code is named, on r²SCAN+rVV10 structures that the learned potential PET-MAD searched, at 0 K with static nuclei. One-shot HSE06 is HSE06's energy and levels on r²SCAN+rVV10's orbitals, without self-consistency. The crystals' ionisation energies in HSE06, one-shot or self-consistent, against 9 from photoemission on oxides and GaN: 7% off on average (our mark is 10%), and 3 are too large in size; the changes between them are 71% off (mark 50%), and 24 of 27 go the right way. This missed our marks. A search with twice the effort, from another seed, found a lower form, by over 0.02 J/m², in 3 of 34 films with an ending or moved ions that keep their phase. The largest gain was 0.09 J/m², or 8% of their mean surface energy. The records give the forms so found, but a film with no such start may have missed as much. With hydrogen on the faces, the levels depend on which of several nearly tied arrangements is lowest. In 33 of our first 94 watered films with several forms, those within 0.1 eV of each other differed by over 0.5 eV in the vacuum's step, and by up to 1.9 eV, or 30% of an ionisation energy. One-shot gaps are wider than self-consistent ones by 10% in TiO2, 32% in CeO2, and within 5% of them in our other compounds that had both."}], "members": [{"member": "nothing", "note": "A film that we count as having left this phase is 0.36 J/m² lower in r²SCAN+rVV10. Its faces have over 11 μC/cm² of uncancelled charge. Any faces with which it leaves its phase are passed over, so its faces needn't be those that it has at other thicknesses."}, {"member": "1 × (F⁻ added on the polarisation's positive face and O replaced by F on its negative one)", "note": "The bare film that its change counts from is only metastable, 0.36 J/m² over one that has left the phase, in r²SCAN+rVV10.", "r²SCAN+rVV10": 7.69, "one-shot HSE06": 8.44}, {"member": "1 × (OH⁻ added on the polarisation's positive face and H⁺ added on its negative one)", "note": "The bare film that its change counts from is only metastable, 0.36 J/m² over one that has left the phase, in r²SCAN+rVV10.", "r²SCAN+rVV10": 6.83, "one-shot HSE06": 7.59}], "agreement": {"margin": 0.05, "one-shot HSE06 against r²SCAN+rVV10": {"on_each_member's_sign": {"agree": 2, "disagree": 0}, "on_each_pair's_order": {"agree": 1, "disagree": 0}, "mean_difference": 0.755, "mean_absolute_difference_as_percent_of_the_mean_size": 10.4, "mean_absolute_difference_in_changes_between_members_as_percent_of_their_mean_size": 1.2}}}, {"quantity": "the mean surface stress, in N/m", "methods_and_checks": [{"for": ["nothing"], "about": "Single points, in VASP unless another code is named, on r²SCAN+rVV10 structures that the learned potential PET-MAD searched, at 0 K with static nuclei. One-shot HSE06 is HSE06's energy and levels on r²SCAN+rVV10's orbitals, without self-consistency. It hasn't been checked against measurements. A search with twice the effort, from another seed, found a lower form, by over 0.02 J/m², in 0 of 40 bare films that keep their phase. The largest gain was 0.00 J/m², or 0% of their mean surface energy. The records give the forms so found, but a film with no such start may have missed as much."}, {"for": ["1 × (F⁻ added on the polarisation's positive face and O replaced by F on its negative one)", "1 × (OH⁻ added on the polarisation's positive face and H⁺ added on its negative one)"], "about": "Single points, in VASP unless another code is named, on r²SCAN+rVV10 structures that the learned potential PET-MAD searched, at 0 K with static nuclei. One-shot HSE06 is HSE06's energy and levels on r²SCAN+rVV10's orbitals, without self-consistency. It hasn't been checked against measurements. A search with twice the effort, from another seed, found a lower form, by over 0.02 J/m², in 3 of 34 films with an ending or moved ions that keep their phase. The largest gain was 0.09 J/m², or 8% of their mean surface energy. The records give the forms so found, but a film with no such start may have missed as much."}], "members": [{"member": "nothing", "note": "A film that we count as having left this phase is 0.36 J/m² lower in r²SCAN+rVV10. Its faces have over 11 μC/cm² of uncancelled charge. Any faces with which it leaves its phase are passed over, so its faces needn't be those that it has at other thicknesses."}, {"member": "1 × (F⁻ added on the polarisation's positive face and O replaced by F on its negative one)", "note": "The bare film that its change counts from is only metastable, 0.36 J/m² over one that has left the phase, in r²SCAN+rVV10.", "r²SCAN+rVV10": 2.01}, {"member": "1 × (OH⁻ added on the polarisation's positive face and H⁺ added on its negative one)", "note": "The bare film that its change counts from is only metastable, 0.36 J/m² over one that has left the phase, in r²SCAN+rVV10.", "r²SCAN+rVV10": 2.02}]}, {"quantity": "the vacuum's level beside the polarisation's negative face, over that beside its positive one, in eV", "methods_and_checks": [{"for": ["nothing"], "about": "Single points, in VASP unless another code is named, on r²SCAN+rVV10 structures that the learned potential PET-MAD searched, at 0 K with static nuclei. One-shot HSE06 is HSE06's energy and levels on r²SCAN+rVV10's orbitals, without self-consistency. It hasn't been checked against measurements. A search with twice the effort, from another seed, found a lower form, by over 0.02 J/m², in 0 of 40 bare films that keep their phase. The largest gain was 0.00 J/m², or 0% of their mean surface energy. The records give the forms so found, but a film with no such start may have missed as much."}, {"for": ["1 × (F⁻ added on the polarisation's positive face and O replaced by F on its negative one)"], "about": "Single points, in VASP unless another code is named, on r²SCAN+rVV10 structures that the learned potential PET-MAD searched, at 0 K with static nuclei. One-shot HSE06 is HSE06's energy and levels on r²SCAN+rVV10's orbitals, without self-consistency. It hasn't been checked against measurements. A search with twice the effort, from another seed, found a lower form, by over 0.02 J/m², in 3 of 34 films with an ending or moved ions that keep their phase. The largest gain was 0.09 J/m², or 8% of their mean surface energy. The records give the forms so found, but a film with no such start may have missed as much."}, {"for": ["1 × (OH⁻ added on the polarisation's positive face and H⁺ added on its negative one)"], "about": "Single points, in VASP unless another code is named, on r²SCAN+rVV10 structures that the learned potential PET-MAD searched, at 0 K with static nuclei. One-shot HSE06 is HSE06's energy and levels on r²SCAN+rVV10's orbitals, without self-consistency. It hasn't been checked against measurements. A search with twice the effort, from another seed, found a lower form, by over 0.02 J/m², in 3 of 34 films with an ending or moved ions that keep their phase. The largest gain was 0.09 J/m², or 8% of their mean surface energy. The records give the forms so found, but a film with no such start may have missed as much. With hydrogen on the faces, the levels depend on which of several nearly tied arrangements is lowest. In 33 of our first 94 watered films with several forms, those within 0.1 eV of each other differed by over 0.5 eV in the vacuum's step, and by up to 1.9 eV, or 30% of an ionisation energy."}], "members": [{"member": "nothing", "note": "A film that we count as having left this phase is 0.36 J/m² lower in r²SCAN+rVV10. Its faces have over 11 μC/cm² of uncancelled charge. Any faces with which it leaves its phase are passed over, so its faces needn't be those that it has at other thicknesses.", "r²SCAN+rVV10": 3.52, "r²SCAN": 3.52, "PBEsol": 3.19, "LDA": 3.16}, {"member": "1 × (F⁻ added on the polarisation's positive face and O replaced by F on its negative one)", "note": "The bare film that its change counts from is only metastable, 0.36 J/m² over one that has left the phase, in r²SCAN+rVV10.", "r²SCAN+rVV10": -2.26, "r²SCAN": -2.27, "PBEsol": -2.1, "LDA": -2.04}, {"member": "1 × (OH⁻ added on the polarisation's positive face and H⁺ added on its negative one)", "note": "The bare film that its change counts from is only metastable, 0.36 J/m² over one that has left the phase, in r²SCAN+rVV10.", "r²SCAN+rVV10": -1.48, "r²SCAN": -1.5, "PBEsol": -1.31, "LDA": -1.24}], "agreement": {"margin": 0.05, "all methods": {"on_each_member's_sign": {"agree": 3, "disagree": 0}, "on_each_pair's_order": {"agree": 3, "disagree": 0}}, "r²SCAN against r²SCAN+rVV10": {"on_each_member's_sign": {"agree": 3, "disagree": 0}, "on_each_pair's_order": {"agree": 3, "disagree": 0}, "mean_difference": -0.01, "mean_absolute_difference_as_percent_of_the_mean_size": 0.4, "mean_absolute_difference_in_changes_between_members_as_percent_of_their_mean_size": 0.3}, "PBEsol against r²SCAN+rVV10": {"on_each_member's_sign": {"agree": 3, "disagree": 0}, "on_each_pair's_order": {"agree": 3, "disagree": 0}, "mean_difference": 0.0, "mean_absolute_difference_as_percent_of_the_mean_size": 9.1, "mean_absolute_difference_in_changes_between_members_as_percent_of_their_mean_size": 8.7}, "LDA against r²SCAN+rVV10": {"on_each_member's_sign": {"agree": 3, "disagree": 0}, "on_each_pair's_order": {"agree": 3, "disagree": 0}, "mean_difference": 0.0333, "mean_absolute_difference_as_percent_of_the_mean_size": 11.3, "mean_absolute_difference_in_changes_between_members_as_percent_of_their_mean_size": 10.4}}}, {"quantity": "the polar shift in the film's middle, as a percentage of the crystal's", "methods_and_checks": [{"for": ["nothing"], "about": "Single points, in VASP unless another code is named, on r²SCAN+rVV10 structures that the learned potential PET-MAD searched, at 0 K with static nuclei. One-shot HSE06 is HSE06's energy and levels on r²SCAN+rVV10's orbitals, without self-consistency. It hasn't been checked against measurements. A search with twice the effort, from another seed, found a lower form, by over 0.02 J/m², in 0 of 40 bare films that keep their phase. The largest gain was 0.00 J/m², or 0% of their mean surface energy. The records give the forms so found, but a film with no such start may have missed as much."}, {"for": ["1 × (F⁻ added on the polarisation's positive face and O replaced by F on its negative one)"], "about": "Single points, in VASP unless another code is named, on r²SCAN+rVV10 structures that the learned potential PET-MAD searched, at 0 K with static nuclei. One-shot HSE06 is HSE06's energy and levels on r²SCAN+rVV10's orbitals, without self-consistency. It hasn't been checked against measurements. A search with twice the effort, from another seed, found a lower form, by over 0.02 J/m², in 3 of 34 films with an ending or moved ions that keep their phase. The largest gain was 0.09 J/m², or 8% of their mean surface energy. The records give the forms so found, but a film with no such start may have missed as much."}, {"for": ["1 × (OH⁻ added on the polarisation's positive face and H⁺ added on its negative one)"], "about": "Single points, in VASP unless another code is named, on r²SCAN+rVV10 structures that the learned potential PET-MAD searched, at 0 K with static nuclei. One-shot HSE06 is HSE06's energy and levels on r²SCAN+rVV10's orbitals, without self-consistency. It hasn't been checked against measurements. A search with twice the effort, from another seed, found a lower form, by over 0.02 J/m², in 3 of 34 films with an ending or moved ions that keep their phase. The largest gain was 0.09 J/m², or 8% of their mean surface energy. The records give the forms so found, but a film with no such start may have missed as much. With hydrogen on the faces, the levels depend on which of several nearly tied arrangements is lowest. In 33 of our first 94 watered films with several forms, those within 0.1 eV of each other differed by over 0.5 eV in the vacuum's step, and by up to 1.9 eV, or 30% of an ionisation energy."}], "members": [{"member": "nothing", "note": "A film that we count as having left this phase is 0.36 J/m² lower in r²SCAN+rVV10. Its faces have over 11 μC/cm² of uncancelled charge. Any faces with which it leaves its phase are passed over, so its faces needn't be those that it has at other thicknesses.", "r²SCAN+rVV10": 63.0}, {"member": "1 × (F⁻ added on the polarisation's positive face and O replaced by F on its negative one)", "note": "The bare film that its change counts from is only metastable, 0.36 J/m² over one that has left the phase, in r²SCAN+rVV10.", "r²SCAN+rVV10": 103.0}, {"member": "1 × (OH⁻ added on the polarisation's positive face and H⁺ added on its negative one)", "note": "The bare film that its change counts from is only metastable, 0.36 J/m² over one that has left the phase, in r²SCAN+rVV10.", "r²SCAN+rVV10": 103.0}]}]}